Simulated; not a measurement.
{"formula": "Tl2B12H12", "space_group": "Fm-3", "property": "phonon spectrum", "method": {"name": "harmonic phonons by finite displacements in r²SCAN", "program": "The DFT code for the forces and phonopy 4.13 for the interpolation, with our own scripts for the force constants and sums", "known_error": "In our tests of r²SCAN on insulators without moments, the highest optical frequency at Γ, without any longitudinal shift, was typically 1.3% from the measured one (91 crystals) and the entropy at 298 K 1.2% (62), with nine in ten within about 6 and 4%, but one soft polar mode was 30% too low."}, "notes": ["The force constants are from frozen waves at 3 distinct wavevectors, on a superlattice that is at least 15 Å across.", "The LO–TO splitting is from Born charges and ε∞ found by perturbation theory with r²SCAN.", "The sums over the modes are given whether or not the crystal survives to each temperature, and leave out anharmonicity and thermal expansion.", "An instability between the calculated wavevectors could be missed, as could a weak one to a uniform strain.", "The Debye temperature is that of a Debye spectrum with the same mean frequency, and can lie far from the usual one, which rests on the sound waves.", "The dispersion's lines are in the reciprocal axes of the conventional cell, and run from Γ up to the wave that doubles the primitive cell. A point with * is interpolated, which is least sure for the lowest branches, and can make a real mode imaginary. At ζ = 0 the longitudinal modes have their shift for that direction.", "The vibrations are calculated without spin–orbit coupling, which can shift them with such heavy atoms.", "The remaining notes are on the crystal's structure and ground state.", "The gap in r²SCAN is typically 20 to 30% too narrow, by our tests.", "With spin–orbit coupling a gap in r²SCAN is usually too narrow, so it needn't be nearer the real one than the gap without."], "structure": {"cell": {"a": 10.707}, "sites": [["Tl", "8c", 0.25, 0.25, 0.25], ["B", "48h", 0, 0.0825, 0.1344], ["H", "48h", 0, 0.1399, 0.2306]], "relaxed_in": "r²SCAN", "starting_structure": "a calculated one from the Materials Project"}, "values": {"has_imaginary_modes": false, "highest_frequency_cm-1": 2578, "optical_frequencies_at_gamma_cm-1": [36, 36, 36, 61, 61, 61, 116, 116, 116, 545, 545, 545, 554, 554, 592, 592, 592, 594, 594, 684, 684, 684, 691, 720, 720, 720, 758, 758, 758, 767, 771, 771, 771, 774, 778, 778, 778, 785, 785, 878, 878, 878, 894, 940, 940, 940, 941, 947, 947, 947, 959, 959, 964, 964, 964, 976, 976, 976, 979, 979, 1075, 1075, 1075, 2523, 2523, 2523, 2535, 2535, 2535, 2542, 2542, 2542, 2547, 2547, 2578], "frequencies_at_zone_boundary_cm-1": {"X": [27, 28, 29, 35, 38, 53, 55, 80, 83, 90, 107, 122, 547, 549, 551, 551, 553, 587, 590, 591, 591, 593, 682, 682, 686, 686, 720, 726, 728, 758, 759, 760, 761, 766, 768, 774, 776, 778, 780, 780, 782, 783, 878, 881, 881, 893, 935, 936, 936, 942, 947, 948, 950, 957, 959, 964, 964, 966, 976, 976, 976, 978, 978, 1075, 1077, 1080, 2525, 2525, 2526, 2528, 2531, 2539, 2544, 2544, 2549, 2551, 2563, 2572], "L": [28, 28, 33, 33, 37, 50, 70, 70, 99, 102, 102, 102, 547, 547, 550, 552, 552, 589, 589, 592, 593, 593, 682, 684, 684, 689, 722, 725, 725, 758, 758, 760, 762, 768, 771, 774, 774, 779, 779, 780, 780, 781, 879, 879, 879, 893, 933, 941, 941, 943, 943, 945, 949, 958, 958, 964, 964, 965, 976, 977, 977, 978, 978, 1077, 1077, 1077, 2525, 2526, 2526, 2530, 2530, 2541, 2545, 2545, 2546, 2546, 2559, 2574]}, "dispersion_cm-1": {"(ζ, 0, 0)": {"ζ = 0": [0, 0, 0, 36, 36, 36, 61, 61, 100, 116, 116, 116, 545, 545, 545, 554, 554, 592, 592, 592, 594, 594, 684, 684, 684, 691, 720, 720, 722, 757, 757, 758, 767, 771, 771, 771, 774, 778, 778, 778, 785, 785, 878, 878, 878, 894, 940, 940, 940, 941, 947, 947, 947, 959, 959, 964, 964, 964, 976, 976, 976, 979, 979, 1075, 1075, 1077, 2523, 2523, 2524, 2535, 2535, 2542, 2542, 2542, 2547, 2547, 2552, 2578], "ζ = 1/2*": [16, 20, 33, 37, 38, 41, 57, 68, 100, 102, 106, 119, 546, 547, 548, 552, 553, 590, 591, 592, 593, 593, 683, 683, 685, 689, 720, 723, 725, 758, 758, 759, 765, 769, 770, 772, 774, 778, 778, 781, 782, 784, 878, 879, 880, 893, 936, 938, 939, 944, 947, 947, 947, 958, 959, 964, 964, 965, 976, 976, 976, 978, 979, 1075, 1076, 1079, 2523, 2524, 2526, 2530, 2533, 2543, 2543, 2546, 2546, 2546, 2556, 2577], "ζ = 1": [27, 28, 29, 35, 38, 53, 55, 80, 83, 90, 107, 122, 547, 549, 551, 551, 553, 587, 590, 591, 591, 593, 682, 682, 686, 686, 720, 726, 728, 758, 759, 760, 761, 766, 768, 774, 776, 778, 780, 780, 782, 783, 878, 881, 881, 893, 935, 936, 936, 942, 947, 948, 950, 957, 959, 964, 964, 966, 976, 976, 976, 978, 978, 1075, 1077, 1080, 2525, 2525, 2526, 2528, 2531, 2539, 2544, 2544, 2549, 2551, 2563, 2572]}, "(ζ, ζ, 0)": {"ζ = 0": [0, 0, 0, 36, 36, 36, 61, 61, 100, 116, 116, 116, 545, 545, 545, 554, 554, 592, 592, 592, 594, 594, 684, 684, 684, 691, 720, 720, 722, 757, 757, 758, 767, 771, 771, 771, 774, 778, 778, 778, 785, 785, 878, 878, 878, 894, 940, 940, 940, 941, 947, 947, 947, 959, 959, 964, 964, 964, 976, 976, 976, 979, 979, 1075, 1075, 1077, 2523, 2523, 2524, 2535, 2535, 2542, 2542, 2542, 2547, 2547, 2552, 2578], "ζ = 1/2*": [24, 28, 32, 36, 41, 46, 70, 71, 93, 102, 102, 109, 547, 548, 549, 552, 552, 589, 590, 591, 592, 592, 683, 683, 684, 688, 723, 724, 725, 758, 759, 759, 763, 768, 770, 774, 775, 778, 779, 780, 780, 782, 879, 879, 880, 893, 935, 938, 942, 942, 943, 948, 949, 958, 958, 964, 965, 965, 976, 976, 977, 978, 978, 1077, 1077, 1077, 2524, 2525, 2527, 2530, 2531, 2537, 2543, 2545, 2548, 2553, 2555, 2575], "ζ = 1": [27, 28, 29, 35, 38, 53, 55, 80, 83, 90, 107, 122, 547, 549, 551, 551, 553, 587, 590, 591, 591, 593, 682, 682, 686, 686, 720, 726, 728, 758, 759, 760, 761, 766, 768, 774, 776, 778, 780, 780, 782, 783, 878, 881, 881, 893, 935, 936, 936, 942, 947, 948, 950, 957, 959, 964, 964, 966, 976, 976, 976, 978, 978, 1075, 1077, 1080, 2525, 2525, 2526, 2528, 2531, 2539, 2544, 2544, 2549, 2551, 2563, 2572]}, "(ζ, ζ, ζ)": {"ζ = 0": [0, 0, 0, 36, 36, 36, 61, 61, 100, 116, 116, 116, 545, 545, 545, 554, 554, 592, 592, 592, 594, 594, 684, 684, 684, 691, 720, 720, 722, 757, 757, 758, 767, 771, 771, 771, 774, 778, 778, 778, 785, 785, 878, 878, 878, 894, 940, 940, 940, 941, 947, 947, 947, 959, 959, 964, 964, 964, 976, 976, 976, 979, 979, 1075, 1075, 1077, 2523, 2523, 2524, 2535, 2535, 2542, 2542, 2542, 2547, 2547, 2552, 2578], "ζ = 1/4*": [18, 18, 33, 35, 35, 40, 65, 65, 92, 110, 110, 114, 546, 546, 548, 553, 553, 591, 591, 592, 593, 593, 683, 684, 684, 690, 722, 723, 723, 758, 758, 759, 765, 770, 771, 772, 772, 778, 778, 780, 783, 783, 878, 879, 879, 894, 936, 940, 940, 944, 945, 945, 948, 959, 959, 964, 964, 965, 976, 976, 976, 979, 979, 1076, 1076, 1077, 2524, 2524, 2524, 2533, 2533, 2542, 2543, 2543, 2547, 2547, 2554, 2577], "ζ = 1/2": [28, 28, 33, 33, 37, 50, 70, 70, 99, 102, 102, 102, 547, 547, 550, 552, 552, 589, 589, 592, 593, 593, 682, 684, 684, 689, 722, 725, 725, 758, 758, 760, 762, 768, 771, 774, 774, 779, 779, 780, 780, 781, 879, 879, 879, 893, 933, 941, 941, 943, 943, 945, 949, 958, 958, 964, 964, 965, 976, 977, 977, 978, 978, 1077, 1077, 1077, 2525, 2526, 2526, 2530, 2530, 2541, 2545, 2545, 2546, 2546, 2559, 2574]}}, "density_of_states": {"bin_width_cm-1": 200, "percent_of_modes": [15, 0, 13, 26, 27, 4, 0, 0, 0, 0, 0, 0, 15]}, "mean_frequency_cm-1": 961, "mean_frequency_by_element_cm-1": {"Tl": 36, "B": 716, "H": 1360}, "debye_temperature_of_the_mean_frequency_K": 1843, "widest_gap_cm-1": 1443, "branch_groups": [{"branches": 12, "range_cm-1": [0, 122], "kinetic_energy_percent": {"Tl": 50, "B": 43}}, {"branches": 5, "range_cm-1": [545, 554], "kinetic_energy_percent": {"B": 86, "H": 14}}, {"branches": 5, "range_cm-1": [587, 594], "kinetic_energy_percent": {"B": 89, "H": 11}}, {"branches": 4, "range_cm-1": [682, 691], "kinetic_energy_percent": {"B": 70, "H": 30}}, {"branches": 3, "range_cm-1": [720, 728], "kinetic_energy_percent": {"B": 56, "H": 44}}, {"branches": 13, "range_cm-1": [757, 785], "kinetic_energy_percent": {"B": 55, "H": 45}}, {"branches": 3, "range_cm-1": [878, 881], "kinetic_energy_percent": {"B": 61, "H": 39}}, {"branches": 1, "range_cm-1": [893, 894], "kinetic_energy_percent": {"H": 50, "B": 50}}, {"branches": 7, "range_cm-1": [933, 950], "kinetic_energy_percent": {"H": 74, "B": 26}}, {"branches": 5, "range_cm-1": [957, 966], "kinetic_energy_percent": {"B": 61, "H": 39}}, {"branches": 5, "range_cm-1": [976, 979], "kinetic_energy_percent": {"H": 82, "B": 18}}, {"branches": 3, "range_cm-1": [1075, 1080], "kinetic_energy_percent": {"H": 56, "B": 44}}, {"branches": 11, "range_cm-1": [2523, 2563], "kinetic_energy_percent": {"H": 91}}, {"branches": 1, "range_cm-1": [2571, 2578], "kinetic_energy_percent": {"H": 91}}], "zero_point_energy_meV_per_atom": 178.7, "vibrational_free_energy_meV_per_atom": {"50 K": 178, "100 K": 176, "200 K": 169, "298 K": 159, "600 K": 110, "1000 K": 4}, "vibrational_entropy_J_per_K_mol_atoms": {"50 K": 2.7, "100 K": 5.0, "200 K": 8.1, "298 K": 11.1, "600 K": 20.5, "1000 K": 30.1}, "isochoric_heat_capacity_J_per_K_mol_atoms": {"50 K": 2.9, "100 K": 3.6, "200 K": 5.9, "298 K": 9.6, "600 K": 16.8, "1000 K": 20.6}, "isochoric_specific_heat_at_298_K_J_per_g_K": 0.454, "mean_on_site_force_constant_N_per_m": {"Tl": 18, "B": 439, "H": 147}, "rms_displacement_along_one_axis_at_298_K_Å": {"Tl": 0.199, "B": 0.16, "H": 0.218}, "rms_displacement_along_one_axis_at_0_K_Å": {"Tl": 0.051, "B": 0.068, "H": 0.141}}, "ground_state": {"method": "r²SCAN", "program": "dft", "energy_above_hull_meV_per_atom": 0, "magnetic_order": "none"}, "notes_on_the_results": {"notes": ["The optical frequencies at Γ are without the shift of the longitudinal modes, which takes none above the highest.", "The zone's boundary is listed only where a wave doubles the cell. The softest mode there has 98% of its kinetic energy on Tl, and moves the atoms mostly across the wavevector. Tl moves furthest."]}, "run_times": {"this_property": ["r²SCAN single point (26 atoms, 4×4×4 k-mesh): 11 s on 4 vCPUs (AMD EPYC).", "r²SCAN single point, 34 runs: from 7 s (26 atoms, 4×4×4 k-mesh) to 15 s (52 atoms, 32 k-points) on 16 vCPUs (AMD EPYC), summing to 6.6 min.", "r²SCAN DFPT permittivity and Born charges with their ground state (26 atoms, 3×3×3 k-mesh, further k-points of its own for the field's response): 9 s on 16 vCPUs (AMD EPYC).", "phonopy, phonon spectrum and thermal properties from given force constants (26 atoms): 17 s on 4 vCPUs (Intel Xeon).", "phonopy, phonon density of states from given force constants (26 atoms): 7 s on 4 vCPUs (Intel Xeon).", "phonopy, phonon dispersion from given force constants (26 atoms): 2 s on 4 vCPUs (Intel Xeon).", "Together these used 1.9 vCPU-hours."]}}